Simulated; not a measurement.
{"material": "Hf0.5Zr0.5O2 with Ca on 6.25% of the cation sites and compensating vacancies on 3.12% of the O sites, as a (001) film at 0% biaxial strain", "series": ["Hf0.5Zr0.5O2 with n Ca on cation sites and n anion vacancies, in a cell of 32 formula units, as a (001) film at 0% strain: the number n changes", "Hf0.5Zr0.5O2 with 2 X on cation sites and 2 anion vacancies, in a cell of 32 formula units, as a (001) film at 0% strain: the element X changes", "Fluorite oxides with 2 Ca on cation sites and 2 anion vacancies, in a cell of 32 formula units, as a (001) film at 0% strain: the host changes", "Hf0.5Zr0.5O2 with 2 Ca on cation sites and 2 anion vacancies, in a cell of 32 formula units, as a (001) film: the strain changes"], "method": "Plane-wave PAW DFT in our DFT code, with static nuclei, in a neutral periodic cell of 32 formula units, Hf15Zr15Ca2O62. Structures were searched with the learned potential PET-MAD, which also proposed the steps, and relaxed on r²SCAN+rVV10's forces at the k-point (¼, ¼, ¼). Values in r²SCAN, PBEsol and LDA are each relaxed again in that functional, on its own lattice, and HSE06's are single points on the r²SCAN+rVV10 structures. Energies, gaps and charges are taken on four k-points that include Γ, after a search for lower electronic states, which also tries spin in the main method, and in the others if the gap is narrow. A gap is between the last filled and the first empty level there, a defect's included. The smooth cutoff is centred at 570 eV, or 510 eV in HSE06. The film is a bulk cell with no surfaces, whose plane is held at this strain from the same composition's stress-free polar phase (positive is tensile). It can stretch and shear out of that plane. The polar phase's long axis is a, its polar and spacer layers alternate along b, and its polar axis is c. Space groups are those of the pure oxides. The starting state was tested for a plateau by relaxing its atoms further, towards 0.001 eV/Å, and then its cell if they moved, and any fall of over 0.5 meV per formula unit was kept. The reversed states and any minimum on a route weren't tested so. The cations are in one fixed quasi-random arrangement. Coordinations are Hoppe's effective ones, with their weighted bond lengths. The dopants' and vacancies' sites aren't searched again in the reversed state, so it can differ in energy. Uniform reversal is a climbing elastic band on which the rows of anions along c are held in step, as is the ions' net shift along a and b. The atoms are otherwise free. A barrier is its top over the starting state. That top wasn't tested for a second unstable direction, so a lower way may lie beside it. The polarisation is half the charge that a reversal moves along c, by Berry phases. Those phases, and the images' and the reversed state's energies, are at (¼, ¼, ¼). The steepest slope is the field along c at which the band's own path would run downhill throughout. Nothing is relaxed in a field, so it only estimates the intrinsic coercive field. Real films switch by nuclei and moving walls, at lower fields. The free path holds no atoms, and its barrier depends on the cell's size. It was searched with PET-MAD, on which its way between the saddles rests. The other methods have only the saddle that is highest in the main one.", "known_errors": ["The checks against measurements give mean differences, for r²SCAN+rVV10 unless another method is named. Our marks were set beforehand. A value's is in brackets, and changes between compositions or stresses have to be within 50% of their size, with 80% going the right way.", "The polarisation by the tetragonal route, against spontaneous ones inferred from Y-doped HfO2 films: 12% off on 3 values (mark 20%). This met our marks.", "That polarisation, against √3 times the remanent one of (111) HfO2 films with Ce, Y or Zr: 2.1 times as large on 5 values (mark 20%); the changes are 46% off; 2 of 2 go the right way. This missed our marks. A remanent value counts only the part of a film that is polar and switches.", "The steepest slope of a uniform reversal's energy against its polarisation, on the route where it's least, against the coercive fields along c of (111) HfO2 films with Ce, Y or Zr: 7.7 times as large on 5 values (mark 50%). This missed our marks. Films switch by nuclei and moving walls.", "Barriers have no measured values. Other dopants weren't checked, nor the effects of vacancies or strain.", "VASP's r²SCAN+rVV10 differs by 4% on 22 barriers (of 74 meV per formula unit on average).", "In undoped crystals, on 24 barriers (of 106 meV per formula unit on average), the differences from the RPA are 5% for r²SCAN+rVV10, 7% for r²SCAN, 5% for PBEsol, 9% for LDA and 12% for HSE06.", "The free path is searched twice, the second time harder, and the lower sound one is kept. ", "Our DFT code warns that the Berry phases' mesh is coarse, but 2×2×4 k-points changed 15 polarisations by 0.3% at most.", "Another quasi-random arrangement of the dopants changed 48 uniform barriers by 11% on average, and 37 meV per formula unit at most."], "doubts": ["Some of these results are doubtful; see the notes after them."], "starting_state": {"r²SCAN+rVV10": {"a_b_c_A": [5.257, 5.045, 5.104], "angles_deg": [89.8, 90.1, 90.0], "volume_per_cation_site_A3": 33.84, "by_element": {"Ca": {"coordination": 5.9, "bond_A": 2.308, "bader_charge_e": 1.58}, "Hf": {"coordination": 6.6, "bond_A": 2.125, "bader_charge_e": 2.72}, "Zr": {"coordination": 6.5, "bond_A": 2.139, "bader_charge_e": 2.68}, "O": {"coordination": 3.4, "bond_A": 2.136, "bader_charge_e": -1.36}}, "mean_anion_shifts_from_fluorite_A": {"tetragonal_along_a": 0.335, "polar_along_c": 0.264, "antipolar_along_c": 0.261}, "mean_stress_in_the_plane_GPa": 0.0}, "gap_eV": {"r²SCAN+rVV10": 3.95, "HSE06": 5.09}}, "uniform_reversal": {"by the tetragonal structure": {"motion": "The threefold oxygens go back through their fluorite sites, and the same layers end polar.", "barrier_meV_per_formula_unit": {"r²SCAN+rVV10": 43.3, "r²SCAN": 44.6, "PBEsol": 42.8, "HSE06": 41.4}, "polarisation_uC_per_cm2": {"r²SCAN+rVV10": 41.8, "r²SCAN": 41.5, "PBEsol": 43.9}, "steepest_slope_as_a_field_there_and_back_MV_per_cm": {"r²SCAN+rVV10": [8.2, 1.7], "r²SCAN": [8.4, 2.5], "PBEsol": [8.1, 2.7]}, "reversed_state's_energy_meV_per_formula_unit": {"r²SCAN+rVV10": 40.0, "r²SCAN": 38.5, "PBEsol": 36.3}, "r²SCAN+rVV10": {"band": "It began as a straight one by the undistorted tetragonal structure, since a band by way of the relaxed tetragonal minimum was higher.", "anions'_mean_travel_against_the_cations_A": 0.462, "effective_charge_of_an_anion_over_that_travel_e": -1.97, "images": {"charge_switched_uC_per_cm2": [0.0, 5.6, 11.8, 18.6, 26.2, 35.0, 39.8, 46.7, 55.0, 63.2, 70.4, 77.4, 83.6], "energy_meV_per_formula_unit": [0.0, 4.4, 14.5, 25.4, 33.1, 35.7, 35.7, 35.3, 37.4, 41.6, 43.2, 41.5, 40.0], "largest_force_left_eV_per_A": 0.03}}, "top": {"r²SCAN+rVV10": {"a_b_c_A": [5.257, 5.045, 5.1], "angles_deg": [91.3, 90.1, 90.0], "volume_per_cation_site_A3": 33.81, "by_element": {"Ca": {"coordination": 6.4, "bond_A": 2.299, "bader_charge_e": 1.58}, "Hf": {"coordination": 6.3, "bond_A": 2.118, "bader_charge_e": 2.72}, "Zr": {"coordination": 6.4, "bond_A": 2.14, "bader_charge_e": 2.69}, "O": {"coordination": 3.3, "bond_A": 2.136, "bader_charge_e": -1.36}}, "mean_anion_shifts_from_fluorite_A": {"tetragonal_along_a": 0.287, "polar_along_c": -0.123, "antipolar_along_c": -0.111}, "mean_stress_in_the_plane_GPa": -0.4}, "gap_eV": {"r²SCAN+rVV10": 4.21, "HSE06": 5.34}}}, "with the layers changing roles": {"motion": "The spacer layers turn polar as the polar ones turn into spacers. Halfway is the Pbcn structure, or the tetragonal one where the antipolar shift vanishes.", "barrier_meV_per_formula_unit": {"r²SCAN+rVV10": 57.7, "r²SCAN": 56.6, "PBEsol": 55.9, "LDA": 54.9, "HSE06": 55.1}, "polarisation_uC_per_cm2": {"r²SCAN+rVV10": 44.7, "r²SCAN": 42.8, "PBEsol": 45.1, "LDA": 47.0}, "steepest_slope_as_a_field_there_and_back_MV_per_cm": {"r²SCAN+rVV10": [8.1, 4.2], "r²SCAN": [8.3, 4.3], "PBEsol": [8.3, 3.8], "LDA": [7.3]}, "reversed_state's_energy_meV_per_formula_unit": {"r²SCAN+rVV10": 44.1, "r²SCAN": 42.3, "PBEsol": 43.8, "LDA": 46.9}, "antipolar_shift_near_halfway_A": {"r²SCAN+rVV10": 0.06, "r²SCAN": 0.06, "PBEsol": 0.05, "LDA": 0.03}, "r²SCAN+rVV10": {"anions'_mean_travel_against_the_cations_A": 0.492, "effective_charge_of_an_anion_over_that_travel_e": -1.98, "images": {"charge_switched_uC_per_cm2": [0.0, 8.6, 16.7, 24.8, 32.3, 31.8, 36.4, 42.7, 49.4, 57.8, 66.6, 78.5, 89.4], "energy_meV_per_formula_unit": [0.0, 9.3, 22.6, 31.5, 35.8, 35.4, 36.7, 37.9, 43.3, 53.0, 57.6, 51.1, 44.1], "largest_force_left_eV_per_A": 0.07}}, "top": {"r²SCAN+rVV10": {"a_b_c_A": [5.257, 5.045, 5.103], "angles_deg": [90.7, 90.5, 90.0], "volume_per_cation_site_A3": 33.83, "by_element": {"Ca": {"coordination": 6.3, "bond_A": 2.312, "bader_charge_e": 1.58}, "Hf": {"coordination": 6.2, "bond_A": 2.113, "bader_charge_e": 2.72}, "Zr": {"coordination": 6.3, "bond_A": 2.136, "bader_charge_e": 2.69}, "O": {"coordination": 3.2, "bond_A": 2.132, "bader_charge_e": -1.36}}, "mean_anion_shifts_from_fluorite_A": {"tetragonal_along_a": 0.292, "polar_along_c": -0.099, "antipolar_along_c": 0.132}, "mean_stress_in_the_plane_GPa": -0.7}, "gap_eV": {"r²SCAN+rVV10": 4.19, "HSE06": 5.31}}}, "across the cation planes": {"motion": "The threefold oxygens go on through a plane of cations, by the Pbcm structure. That moves charge the opposite way to the other two routes.", "barrier_meV_per_formula_unit": {"r²SCAN+rVV10": 144.5, "r²SCAN": 153.5, "PBEsol": 144.6, "LDA": 143.8, "HSE06": 168.3}, "polarisation_uC_per_cm2": {"r²SCAN+rVV10": 64.1, "r²SCAN": 65.0, "PBEsol": 63.9, "LDA": 64.3}, "steepest_slope_as_a_field_there_and_back_MV_per_cm": {"r²SCAN+rVV10": [18.1, 18.1], "r²SCAN": [18.7, 18.8], "PBEsol": [18.2, 18.3], "LDA": [18.8, 18.9]}, "reversed_state's_energy_meV_per_formula_unit": {"r²SCAN+rVV10": 1.3, "r²SCAN": 1.3, "PBEsol": 1.1, "LDA": 1.0}, "r²SCAN+rVV10": {"anions'_mean_travel_against_the_cations_A": 0.703, "effective_charge_of_an_anion_over_that_travel_e": -1.99, "images": {"charge_switched_uC_per_cm2": [0.0, 7.5, 17.2, 29.6, 45.8, 64.1, 82.1, 98.1, 110.9, 120.8, 128.2], "energy_meV_per_formula_unit": [0.0, 8.1, 39.7, 85.1, 127.2, 144.5, 128.7, 88.2, 41.1, 9.6, 1.3], "largest_force_left_eV_per_A": 0.05}}, "top": {"r²SCAN+rVV10": {"a_b_c_A": [5.257, 5.045, 5.014], "angles_deg": [90.0, 89.6, 90.0], "volume_per_cation_site_A3": 33.25, "by_element": {"Ca": {"coordination": 5.2, "bond_A": 2.294, "bader_charge_e": 1.59}, "Hf": {"coordination": 6.2, "bond_A": 2.113, "bader_charge_e": 2.71}, "Zr": {"coordination": 6.1, "bond_A": 2.124, "bader_charge_e": 2.67}, "O": {"coordination": 3.1, "bond_A": 2.113, "bader_charge_e": -1.35}}, "mean_anion_shifts_from_fluorite_A": {"tetragonal_along_a": 0.337, "polar_along_c": 0.604, "antipolar_along_c": 0.604}, "mean_stress_in_the_plane_GPa": 0.2}, "gap_eV": {"r²SCAN+rVV10": 3.89, "HSE06": 4.94}}}}, "easiest_uniform_route": {"r²SCAN+rVV10": "by the tetragonal structure", "r²SCAN": "by the tetragonal structure", "PBEsol": "by the tetragonal structure", "HSE06": "by the tetragonal structure"}, "lowest_free_path_found": {"search": "PET-MAD relaxed 14 paths, towards 3 reversed states. The one that was kept, by its r²SCAN+rVV10 top, began as the route across the cation planes, taken by single rows of oxygen. It has 8 high summits in PET-MAD, of which r²SCAN+rVV10 refined 1.", "barrier_meV_per_formula_unit": {"r²SCAN+rVV10": 31.2, "r²SCAN": 30.5, "PBEsol": 28.2, "LDA": 30.8, "HSE06": 32.1}, "PET-MAD": {"deepest_well_on_the_way_under_both_polar_states_meV_per_formula_unit": 32}, "r²SCAN+rVV10": {"barrier_eV_per_cell": 1.0, "barrier_over_the_lowest_uniform_one": 0.72, "rows_of_oxygen_at_the_top": {"under a fifth of the way": 0, "on their way": 3, "over four fifths of the way": 5}}, "top": {"r²SCAN+rVV10": {"a_b_c_A": [5.257, 5.045, 5.122], "angles_deg": [92.7, 90.1, 90.0], "volume_per_cation_site_A3": 33.92, "by_element": {"Ca": {"coordination": 6.0, "bond_A": 2.31, "bader_charge_e": 1.59}, "Hf": {"coordination": 6.5, "bond_A": 2.118, "bader_charge_e": 2.71}, "Zr": {"coordination": 6.6, "bond_A": 2.143, "bader_charge_e": 2.68}, "O": {"coordination": 3.3, "bond_A": 2.134, "bader_charge_e": -1.36}}, "mean_anion_shifts_from_fluorite_A": {"tetragonal_along_a": 0.273, "polar_along_c": 0.859, "antipolar_along_c": 0.856}, "mean_stress_in_the_plane_GPa": 0.2}, "gap_eV": {"r²SCAN+rVV10": 4.08, "HSE06": 5.23}}}, "changes": {"from": "Hf0.5Zr0.5O2 with Ca on 6.25% of the cation sites and compensating vacancies on 3.12% of the O sites, stress-free", "the barrier to uniform reversal by the tetragonal structure, in meV per formula unit": {"r²SCAN": -1.9, "PBEsol": -0.7, "HSE06": -3.6, "methods_agree_on_the_sign": "too close to tell among these, but there is no value in LDA"}, "the barrier to uniform reversal with the layers changing roles, in meV per formula unit": {"r²SCAN+rVV10": 3.2, "PBEsol": 3.2, "HSE06": 3.3, "methods_agree_on_the_sign": "yes"}, "the barrier to uniform reversal across the cation planes, in meV per formula unit": {"r²SCAN+rVV10": 2.4, "r²SCAN": 2.3, "PBEsol": 2.4, "LDA": 1.4, "HSE06": 1.6, "methods_agree_on_the_sign": "too close to tell"}, "the barrier on the lowest free path found, in meV per formula unit": {"r²SCAN+rVV10": 4.2, "r²SCAN": -1.4, "PBEsol": -0.3, "LDA": 3.8, "HSE06": -5.6, "methods_agree_on_the_sign": "no"}, "the polarisation that reverses by the tetragonal structure, in μC/cm²": {"r²SCAN+rVV10": -1.6, "r²SCAN": -0.7, "PBEsol": -0.5, "methods_agree_on_the_sign": "yes among these, but there is no value in LDA"}, "the polarisation that reverses across the cation planes, in μC/cm²": {"r²SCAN+rVV10": 0.0, "r²SCAN": 0.0, "PBEsol": 0.0, "LDA": 0.1, "methods_agree_on_the_sign": "too close to tell"}}, "r²SCAN+rVV10_structure_at_the_top_by_the_tetragonal_structure": {"cell_A": [[10.513, 0.0, 0.0], [0.0, 10.09, 0.0], [-0.015, -0.23, 10.198]], "fractional_positions": {"Ca": "0.9923 0.0078 0.0310; 0.2509 0.5056 0.2783", "Hf": "0.9927 0.0062 0.5327; 0.0070 0.2496 0.7789; 0.9960 0.4908 0.5127; 0.0138 0.7479 0.2809; 0.2357 0.2471 0.5288; 0.2436 0.7415 0.5261; 0.5083 0.2443 0.2802; 0.5036 0.2565 0.7743; 0.5065 0.5197 0.0177; 0.4897 0.5075 0.5191; 0.5101 0.7407 0.2783; 0.7439 0.0196 0.7650; 0.7340 0.2450 0.0278; 0.7381 0.2506 0.5231; 0.7378 0.7525 0.0327", "Zr": "0.0141 0.2420 0.2767; 0.9912 0.5115 0.0320; 0.0208 0.7323 0.7631; 0.2495 0.9985 0.2735; 0.2556 0.9994 0.7722; 0.2299 0.2353 0.0130; 0.2644 0.5073 0.7837; 0.2336 0.7483 0.0315; 0.4871 0.0114 0.0268; 0.4853 0.0085 0.5216; 0.5166 0.7549 0.7691; 0.7592 0.0100 0.2757; 0.7573 0.5058 0.2755; 0.7656 0.5128 0.7734; 0.7531 0.7530 0.5232", "O": "0.1428 0.1260 0.1553; 0.1030 0.1089 0.4012; 0.1412 0.1151 0.6489; 0.1099 0.1238 0.8953; 0.0975 0.3670 0.1257; 0.1458 0.3595 0.3958; 0.0788 0.3560 0.6300; 0.1639 0.3606 0.8715; 0.1310 0.6246 0.1442; 0.1036 0.6242 0.4089; 0.1515 0.6159 0.6534; 0.1135 0.6129 0.8977; 0.1005 0.8673 0.1521; 0.1694 0.8595 0.3866; 0.0950 0.8625 0.6303; 0.1478 0.8633 0.8816; 0.3864 0.1622 0.1400; 0.3518 0.1389 0.3975; 0.3906 0.1369 0.6486; 0.3532 0.1324 0.8920; 0.4151 0.3909 0.3720; 0.3352 0.3904 0.6297; 0.4059 0.3883 0.8985; 0.3937 0.6250 0.1445; 0.3704 0.6504 0.4056; 0.4016 0.6326 0.6532; 0.3644 0.6421 0.8998; 0.3333 0.9054 0.1120; 0.4198 0.9025 0.3594; 0.3433 0.8879 0.6221; 0.4201 0.8980 0.8666; 0.6345 0.1140 0.1483; 0.6069 0.1140 0.3996; 0.6367 0.1310 0.6480; 0.5987 0.1275 0.8966; 0.5683 0.3620 0.1239; 0.6660 0.3529 0.3684; 0.5814 0.3676 0.6241; 0.6628 0.3700 0.8743; 0.6425 0.6182 0.1490; 0.6108 0.6108 0.3983; 0.6544 0.6294 0.6478; 0.6155 0.6269 0.8960; 0.5750 0.8537 0.1171; 0.6674 0.8531 0.3695; 0.5981 0.8775 0.6275; 0.6840 0.8713 0.8781; 0.8751 0.1571 0.1572; 0.8577 0.1322 0.4066; 0.8888 0.1368 0.6498; 0.8486 0.1339 0.8940; 0.8258 0.4069 0.1072; 0.9080 0.3914 0.3632; 0.8313 0.3956 0.6175; 0.9182 0.4057 0.8673; 0.8893 0.6445 0.1515; 0.8574 0.6318 0.3990; 0.9047 0.6272 0.6419; 0.8666 0.6644 0.8942; 0.8312 0.8968 0.1244; 0.9109 0.8865 0.3885; 0.8520 0.8854 0.6537"}}, "notes_on_the_results": {"doubts": ["In LDA, the reversed state of the route by the tetragonal structure relaxed to a structure nearer to the tetragonal phase. It ended 0.35 Å rms from the pure tetragonal phase, with 2 atoms over 0.7 Å from its sites, and 21% of the way to the antipolar phase.", "In PET-MAD the free path passes through a structure 32 meV per formula unit below both polar states. The barrier that is given counts from the start, and the climb out of that structure is larger."]}, "run_times": ["tighter r²SCAN+rVV10 relaxations of the phases in our DFT code, 6 runs (94 atoms): 78 to 196 s each on 8 vCPUs (AMD EPYC 9755, Intel Xeon).", "one route's r²SCAN+rVV10 relaxations and elastic bands in our DFT code, with starts and steps from PET-MAD, 4 runs (94 atoms): 763 to 1,264 s each on 8 vCPUs (AMD EPYC 9755, Intel Xeon 6975P-C).", "a search for paths with PET-MAD, and its r²SCAN+rVV10 saddles in our DFT code, 2 runs (94 atoms): 974 to 1,685 s each on 16 vCPUs (AMD EPYC 9755, Intel Xeon 6975P-C).", "r²SCAN+rVV10 single points in our DFT code, with a search for lower electronic states and Bader charges (94 atoms): 2,272 s on 8 vCPUs (AMD EPYC 9755).", "the phases, bands and saddle relaxed again in r²SCAN, in our DFT code, with steps from PET-MAD (94 atoms): 2,053 s on 8 vCPUs (AMD EPYC 9755).", "tighter r²SCAN relaxations of the phases in our DFT code (94 atoms): 429 s on 8 vCPUs (AMD EPYC 9755).", "r²SCAN single points in our DFT code, with a search for lower electronic states (94 atoms): 835 s on 8 vCPUs (AMD EPYC 9755).", "the phases, bands and saddle relaxed again in PBEsol, in our DFT code, with steps from PET-MAD (94 atoms): 1,565 s on 8 vCPUs (AMD EPYC 9755).", "tighter PBEsol relaxations of the phases in our DFT code (94 atoms): 195 s on 8 vCPUs (AMD EPYC 9755).", "PBEsol single points in our DFT code, with a search for lower electronic states (94 atoms): 292 s on 8 vCPUs (AMD EPYC 9755).", "the phases, bands and saddle relaxed again in LDA, in our DFT code, with steps from PET-MAD (94 atoms): 1,621 s on 8 vCPUs (AMD EPYC 9755).", "tighter LDA relaxations of the phases in our DFT code (94 atoms): 291 s on 8 vCPUs (AMD EPYC 9755).", "LDA single points in our DFT code, with a search for lower electronic states (94 atoms): 225 s on 8 vCPUs (AMD EPYC 9755).", "HSE06 single points in our DFT code, with a search for lower electronic states, 2 runs (94 atoms): 14 to 73 s each on one H100.", "r²SCAN+rVV10 single points in our DFT code, with a search for lower electronic states and Berry phases (94 atoms): 2,251 s on 8 vCPUs (AMD EPYC 9755).", "r²SCAN single points in our DFT code, with a search for lower electronic states and Berry phases (94 atoms): 2,237 s on 8 vCPUs (AMD EPYC 9755).", "PBEsol single points in our DFT code, with a search for lower electronic states and Berry phases (94 atoms): 564 s on 8 vCPUs (AMD EPYC 9755).", "LDA single points in our DFT code, with a search for lower electronic states and Berry phases (94 atoms): 369 s on 8 vCPUs (AMD EPYC 9755)."]}